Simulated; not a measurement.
{"formula": "PbI2", "space_group": "R-3m", "property": "relaxed structure and formation energy", "method": {"name": "r²SCAN+rVV10", "program": "dft", "known_error": "On layered crystals in our tests, it missed measured formation enthalpies by 0.08 eV per atom and volumes by 1.9% on average. Its competing phases and elements may have used any of our builds. Put on one zero, their energies agreed within 0.13 meV per atom in nine of ten, but about one magnetic run in fifty ended in another state."}, "notes": ["A learned potential took the relaxation's first steps, and DFT finished it. No distortion of lower symmetry was looked for, except any that an order of spins or orbitals brings, so the crystal may be unstable against one.", "The values with spin–orbit coupling rest on a further run, with no atom moved. All the others leave it out. In our tests on four compounds of Pb, formation energies lay 0.12 eV per atom below measured enthalpies on average without the coupling, and 0.03 below with it.", "The hull is built from a list of measured and predicted phases of these elements, in the same method. Most of those were relaxed by a learned potential and then loosely by DFT, which in a few left the potential's cell as it was.", "Without spin–orbit coupling, which lowers free atoms of Tl, Pb, Bi and Po, the cohesive energy is too high.", "The formation energy is relative to fcc Pb and solid I₂.", "The list of phases keeps few compounds that are far from stable, so others may well be bound, and the lowest mixture would then be lower.", "Without spin–orbit coupling, the gap in r²SCAN+rVV10 of a halide of Tl or Pb is typically about 10% too narrow.", "With spin–orbit coupling a gap in r²SCAN+rVV10 is usually too narrow, so it needn't be nearer the real one than the gap without."], "values": {"formation_energy_eV_per_atom": -0.731, "energy_above_hull_meV_per_atom": 0, "cohesive_energy_eV_per_atom": 2.73, "band_gap_eV": 2.6, "gap_is_direct": true, "least_direct_gap_eV": 2.6, "density_g_per_cm3": 5.99, "volume_Å3_per_atom": 42.6, "magnetic_order": "none", "formation_energy_with_spin_orbit_eV_per_atom": -0.644, "band_gap_with_spin_orbit_eV": 1.75, "least_direct_gap_with_spin_orbit_eV": 1.75, "dimensions_of_bonding": 2, "is_polar": false, "nearest_neighbours_Å": {"Pb–I": 3.24}, "neighbours": {"Pb": "6 I at 3.24 Å [PbI₆ octahedron]", "I": "3 Pb at 3.24 Å"}, "lowest_mixture_of_other_formulas": [{"formula": "I2", "share_of_atoms": 0.667}, {"formula": "Pb", "share_of_atoms": 0.333}], "energy_above_that_mixture_meV_per_atom": -731}, "measured": ["Measured at an unlisted temperature: a = 4.557 Å and c = 20.937 Å (Wyckoff, Crystal Structures, volume 1, 1963; COD 9009142). The relaxed volume is 1.8% larger. In the measured cell, the relaxed fractional coordinates put every atom within 0.01 Å of its measured place.", "Measured on PbI2 (hexagonal, P-3m1): band gap 2.32 eV (298 K).", "Measured on PbI2 (P-3m1): band gap 2.5 eV (earlier measurements by other methods).", "Measured on PbI2 (hexagonal, P-3m1): band gap 2.3 eV (300 K, direct).", "Measured on PbI2 (P-3m1): band gap 2.32 eV (298 K, direct).", "Measured on PbI2 (P-3m1): band gap 2.3 eV.", "Measured on PbI2 (P-3m1): cohesive energy 140.5 kcal/mol (298 K).", "Measured on PbI2 (P-3m1): cohesive energy 2.02 eV per atom (heats of formation).", "Measured on PbI2 (P-3m1): cohesive energy 139.7 kcal/mol, or 2.019 eV per atom.", "Measured on PbI2 (hexagonal, P-3m1): density 6160 kg/m³ (298 K).", "Measured on PbI2 (hexagonal, P-3m1): density 6.16 g/cm³ (298 K).", "Measured on PbI2 (P-3m1): formation enthalpy -175.5 kJ/mol (standard enthalpy quoted from a thermochemical table).", "Measured on PbI2 (P-3m1): formation enthalpy -175 kJ/mol.", "Measured on PbI2 (P-3m1): formation enthalpy -175 kJ/mol (298 K).", "Measured: volume 41.84 Å³/atom (diffraction)."], "structure": {"cell": {"a": 4.561, "c": 21.282}, "sites": [["Pb", "3a", 0, 0, 0], ["I", "6c", 0, 0, 0.245]], "relaxed_in": "r²SCAN+rVV10", "before_relaxation": {"source": "a measured one from the Crystallography Open Database", "space_group": "R-3m", "cell": {"a": 4.557, "c": 20.937}, "sites": [["Pb", "3a", 0, 0, 0], ["I", "6c", 0, 0, 0.245]]}}, "notes_on_the_results": {"notes": ["Through its 6 I, Pb shares edges with 6 Pb.", "The strongest bonds, judged by their lengths, form layers, and the shortest contact between those is I–I at 4.25 Å.", "Another structure of this formula, a measured one (COD 9009114) in space group P-3m1, lies 1 meV per atom below the crystal, which counts as a tie, and has nearly the same volume.", "The relaxed crystal is itself among the listed phases, one from the Materials Project, and the Materials Project or the COD lists a sample in its space group.", "No moments survive from a start with parallel spins.", "The band gap is direct, at the zone-boundary point k = (0, 0, 1.5). Here k is in the reciprocal axes of the conventional cell."]}, "run_times": {"relaxation_and_ground_state": ["r²SCAN+rVV10 single point, 2 runs (3 atoms): 4 s (49 k-points) and 7 s (108 k-points, spin-polarised) on 4 vCPUs (AMD EPYC).", "r²SCAN+rVV10 relaxation, 2 runs (3 atoms): 10 s (108 k-points, 7 steps) and 12 s (320 k-points, 4 steps) on 4 vCPUs (AMD EPYC).", "r²SCAN+rVV10 single point with band energies, 2 runs (3 atoms, 108 k-points): 5 s (bands at 12 k-points) and 7 s (bands at 68 k-points) on 4 vCPUs (AMD EPYC).", "r²SCAN+rVV10+SOC single point with band energies (3 atoms, 49 k-points, bands at 10 k-points): 7 s on 4 vCPUs (AMD EPYC).", "r²SCAN+rVV10+SOC single point with band energies (3 atoms, 49 k-points, with a search for the band edges over many further k-points): 4 s on 16 vCPUs (AMD EPYC).", "Together these used 4.5 vCPU-minutes."]}}